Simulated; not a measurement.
{"formula": "Ba2MnTiS6", "space_group": "R-3m", "property": "phonon spectrum", "method": {"name": "harmonic phonons by finite displacements in r²SCAN", "program": "Our DFT code for the forces and phonopy 4.13 for the interpolation, with our own scripts for the force constants and sums", "known_error": "In our tests of r²SCAN, 11 of 136 crystals with a measured structure had an imaginary mode, and in 7 crystals whose lowest mode was at 20i to 73i cm⁻¹, VASP's lay within 9 cm⁻¹ of it."}, "notes": ["The force constants are from frozen waves at 6 distinct wavevectors, on a superlattice that is at least 13 Å across. The softest waves were calculated again with more k-points.", "Its magnetic state has less symmetry than its space group, as has any distortion that comes with it, which can split modes, and where it makes two kinds of one named point, the softer is listed.", "The electrons are smeared by 0.15 eV, which weakens any anomaly that comes from the Fermi surface.", "The zone's boundary is listed only where a wave doubles the cell.", "The k-points can move a metal's low modes far: in our tests a denser mesh raised one by half in one metal, and made a large imaginary one real in another.", "The dispersion's lines are in the reciprocal axes of the conventional cell, and run from Γ up to the wave that doubles the primitive cell. A point with * is interpolated, which is least sure for the lowest branches, and can make a real mode imaginary. The moments make some equivalent directions unlike. Each line is only one of those, and its indices don't say which.", "A negative frequency is an imaginary one.", "Wavevectors q are in the reciprocal axes of the conventional cell.", "The remaining notes are on the crystal's structure and ground state.", "r²SCAN can choose the wrong magnetic order, or give one to a crystal that really has none."], "caution": "Some of these results are doubtful; see the notes after them.", "structure": {"cell": {"a": 6.772, "c": 33.907}, "sites": [["Ba", "6c", 0, 0, 0.1223], ["Ba", "6c", 0, 0, 0.2955], ["Mn", "3a", 0, 0, 0], ["Mn", "3b", 0, 0, 0.5], ["Ti", "6c", 0, 0, 0.4142], ["S", "18h", 0.1602, 0.8398, 0.4586], ["S", "18h", 0.1633, 0.8367, 0.0406]], "relaxed_in": "r²SCAN", "starting_structure": "a calculated one from the Alexandria database"}, "values": {"has_imaginary_modes": true, "most_imaginary_frequency_cm-1": -38, "most_imaginary_at": "Γ", "highest_frequency_cm-1": 382, "optical_frequencies_at_gamma_cm-1": [-38, 26, 33, 39, 43, 58, 59, 60, 62, 66, 68, 68, 73, 78, 79, 80, 87, 92, 92, 94, 97, 109, 112, 118, 132, 144, 145, 175, 177, 179, 182, 197, 199, 204, 207, 209, 214, 215, 220, 222, 229, 232, 233, 251, 254, 264, 282, 282, 282, 284, 305, 325, 327, 345, 365, 372, 378], "frequencies_at_zone_boundary_cm-1": {"q = (0, 0, 3/2)": [-33, -20, 7, 14, 15, 40, 41, 49, 55, 60, 61, 64, 65, 67, 67, 76, 79, 82, 85, 87, 93, 99, 100, 106, 116, 116, 120, 127, 140, 142, 175, 176, 185, 185, 192, 201, 207, 210, 214, 215, 225, 228, 228, 229, 230, 242, 249, 253, 265, 271, 273, 297, 298, 305, 321, 324, 351, 365, 367, 382], "q = (1/2, 0, 1/2)": [14, 42, 49, 49, 55, 56, 57, 60, 60, 63, 64, 74, 74, 83, 84, 90, 95, 104, 106, 107, 109, 118, 121, 122, 127, 130, 135, 145, 146, 161, 166, 170, 173, 174, 188, 197, 197, 202, 213, 218, 220, 227, 227, 228, 233, 242, 251, 253, 266, 269, 291, 292, 297, 307, 319, 324, 334, 351, 355, 376], "q = (0, 1/2, 1)": [23, 47, 47, 52, 54, 57, 57, 57, 60, 62, 65, 70, 77, 80, 86, 92, 94, 95, 97, 103, 110, 111, 112, 129, 132, 136, 139, 141, 150, 153, 167, 169, 173, 178, 184, 197, 205, 206, 209, 216, 216, 222, 222, 230, 234, 243, 251, 254, 273, 276, 280, 285, 296, 305, 321, 321, 335, 354, 358, 372]}, "dispersion_cm-1": {"(ζ, 0, 0)": {"ζ = 0": [-38, 0, 0, 0, 26, 33, 39, 43, 58, 59, 60, 62, 66, 68, 68, 73, 78, 79, 80, 87, 92, 92, 94, 97, 109, 112, 118, 132, 144, 145, 175, 177, 179, 182, 197, 199, 204, 207, 209, 214, 215, 220, 222, 229, 232, 233, 251, 254, 264, 282, 282, 282, 284, 305, 325, 327, 345, 365, 372, 378], "ζ = 3/4*": [13, 37, 40, 48, 49, 52, 55, 57, 59, 62, 64, 66, 68, 68, 75, 83, 86, 89, 96, 98, 100, 106, 112, 118, 125, 129, 130, 134, 136, 150, 167, 169, 186, 190, 194, 195, 203, 204, 214, 215, 219, 226, 228, 230, 236, 237, 253, 254, 260, 270, 287, 294, 295, 302, 322, 325, 345, 355, 366, 376], "ζ = 3/2": [29, 47, 51, 52, 54, 57, 57, 58, 62, 62, 65, 70, 77, 81, 86, 93, 95, 95, 102, 103, 111, 112, 114, 131, 132, 139, 141, 142, 151, 153, 167, 169, 174, 179, 186, 199, 205, 205, 211, 216, 217, 220, 224, 232, 233, 242, 252, 259, 274, 277, 280, 288, 300, 305, 321, 324, 333, 354, 358, 372]}, "(ζ, ζ, 0)": {"ζ = 0": [-38, 0, 0, 0, 26, 33, 39, 43, 58, 59, 60, 62, 66, 68, 68, 73, 78, 79, 80, 87, 92, 92, 94, 97, 109, 112, 118, 132, 144, 145, 175, 177, 179, 182, 197, 199, 204, 207, 209, 214, 215, 220, 222, 229, 232, 233, 251, 254, 264, 282, 282, 282, 284, 305, 325, 327, 345, 365, 372, 378], "ζ = 1/3*": [42, 47, 53, 56, 56, 57, 62, 63, 67, 67, 70, 78, 78, 82, 83, 89, 96, 103, 109, 112, 116, 117, 121, 130, 130, 136, 138, 140, 144, 150, 166, 172, 176, 182, 183, 195, 195, 203, 214, 218, 220, 221, 228, 228, 239, 240, 249, 265, 266, 271, 288, 290, 295, 300, 317, 334, 341, 342, 362, 367], "ζ = 1/2": [29, 47, 51, 52, 54, 57, 57, 58, 62, 62, 65, 70, 77, 81, 86, 93, 95, 95, 102, 103, 111, 112, 114, 131, 132, 139, 141, 142, 151, 153, 167, 169, 174, 179, 186, 199, 205, 205, 211, 216, 217, 220, 224, 232, 233, 242, 252, 259, 274, 277, 280, 288, 300, 305, 321, 324, 333, 354, 358, 372]}, "(0, 0, ζ)": {"ζ = 0": [-38, 0, 0, 0, 26, 33, 39, 43, 58, 59, 60, 62, 66, 68, 68, 73, 78, 79, 80, 87, 92, 92, 94, 97, 109, 112, 118, 132, 144, 145, 175, 177, 179, 182, 197, 199, 204, 207, 209, 214, 215, 220, 222, 229, 232, 233, 251, 254, 264, 282, 282, 282, 284, 305, 325, 327, 345, 365, 372, 378], "ζ = 3/4*": [-36, -17, -12, 24, 30, 35, 40, 41, 58, 58, 60, 63, 64, 68, 68, 79, 81, 81, 82, 83, 86, 92, 98, 102, 113, 117, 117, 142, 144, 145, 167, 175, 177, 191, 192, 202, 206, 209, 214, 215, 215, 223, 225, 229, 231, 238, 250, 254, 261, 274, 276, 292, 293, 306, 323, 326, 347, 365, 370, 381], "ζ = 3/2": [-33, -20, 7, 14, 15, 40, 41, 49, 55, 60, 61, 64, 65, 67, 67, 76, 79, 82, 85, 87, 93, 99, 100, 106, 116, 116, 120, 127, 140, 142, 175, 176, 185, 185, 192, 201, 207, 210, 214, 215, 225, 228, 228, 229, 230, 242, 249, 253, 265, 271, 273, 297, 298, 305, 321, 324, 351, 365, 367, 382]}}, "density_of_states": {"bin_width_cm-1": 20, "percent_of_modes": [0, 2, 10, 11, 7, 8, 7, 4, 5, 6, 7, 8, 4, 4, 5, 2, 3, 3, 3, 0], "percent_imaginary": 0.3}, "mean_frequency_cm-1": null, "zero_point_energy_meV_per_atom": null, "vibrational_entropy_J_per_K_mol_atoms": null, "isochoric_heat_capacity_J_per_K_mol_atoms": null}, "ground_state": {"method": "r²SCAN", "program": "our DFT code", "energy_above_hull_meV_per_atom": 55, "magnetic_order": "antiferromagnetic"}, "notes_on_the_results": {"notes": ["There are imaginary modes at 2 of the 6 wavevectors that were calculated. The lowest calculated mode is 38i cm⁻¹ at Γ. It has 100% of its kinetic energy on S, and moves the atoms mostly perpendicular to c. S moves furthest. So in r²SCAN the crystal would distort at 0 K, but that functional can invent such a mode in a magnetic metal. In our test it gave a stable ferromagnet (hcp Co) a mode of about 250i cm⁻¹ in two codes, where PBEsol has a real one at 266 cm⁻¹.", "The sums over the modes don't count as values, since they need every mode to be real. With every imaginary mode, which is 0.3% of all, taken as a real one of the same size, the sums over the zone give a mean frequency of 170 cm⁻¹, a zero-point energy of 31.6 meV per atom, and at 298 K an entropy of 35.7 and a heat capacity of 23.2 J/(K·mol of atoms). The lowest gap in the spectrum runs from 307 to 317 cm⁻¹.", "It's calculated as a metal, without LO–TO splitting, so if the real crystal has a gap, the top of each band of modes may be too low.", "The forces are those of its calculated antiferromagnetic order at 0 K.", "The remaining notes are on the crystal's structure and ground state.", "Calculated moments can open a gap as narrow as this crystal's in one that is really a metal, as r²SCAN's do in TaSe₂, though a real gap may also be wider."]}, "run_times": {"this_property": ["Our DFT code, r²SCAN single point, 287 runs (spin-polarised): from 79 s (40 atoms, 60 k-points) to 29 min (80 atoms, 64 k-points) on 16 vCPUs, summing to 29 h.", "phonopy, phonon spectrum and thermal properties from given force constants (20 atoms): 2 s on 4 vCPUs (AMD EPYC).", "phonopy, phonon density of states from given force constants (20 atoms): 2 s on 4 vCPUs (AMD EPYC).", "phonopy, phonon dispersion from given force constants (20 atoms): 2 s on 4 vCPUs (AMD EPYC).", "Together these used 470 vCPU-hours."]}}